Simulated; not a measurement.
{"formula": "Y2Co(SO4)2(TeO3)2", "space_group": "P-1", "property": "lattice thermal conductivity", "of": {"temperature_K": 600}, "method": {"name": "the phonons' Boltzmann equation with three-phonon, four-phonon and isotope scattering but none by spins, and wave-like tunnelling between branches, on forces from r²SCAN+U", "program": "The DFT code, phono3py 4.13 and FourPhonon 1.3, with our own scripts for the force constants", "known_error": "In our tests near 300 K, some in PBEsol, crystals that were too anharmonic for this method or had imaginary modes came out at 0.3 to 4 times the measured value."}, "notes": ["Those differ slightly, which adds to the error of any difference between the runs, and can by itself fail a check.", "The crystal is taken as perfectly ordered, and any mixing of its elements on one kind of site, as in a solid solution, would usually lower the conductivity, and greatly if their masses differ widely.", "The forces are those of the ferromagnetic state that was calculated, at 0 K. Heat that the spins carry is left out, and so is their scattering of phonons. That scattering would lower the lattice's part, above all where the spins are disordered. In our test at 300 K, MnF₂, MnO and MnTe, and NiO and Fe₂O₃ with a U, came out at 0.7 to 1.4 times their measured conductivities, but Cr₂O₃ at 3.4 times.", "An element's sites are numbered in the order in which the structure lists them.", "Wavevectors q are in the reciprocal axes of the conventional cell.", "The values leave out spin–orbit coupling.", "The remaining notes are on the crystal's structure and ground state.", "In our tests on oxides, the gap in r²SCAN with a U missed measured ones by 0.5 eV on average, and was about as often too wide as too narrow.", "r²SCAN+U can choose the wrong magnetic order, or give one to a crystal that really has none."], "caution": "Some of these results are doubtful; see the notes after them.", "structure": {"cell": {"a": 5.264, "b": 7.811, "c": 8.091, "alpha": 64.54, "beta": 72.82, "gamma": 85.86}, "sites": [["Y", "2i", 0.0813, 0.2517, 0.5181], ["Co", "1a", 0, 0, 0], ["Te", "2i", 0.5156, 0.2731, 0.8386], ["S", "2i", 0.2332, 0.7548, 0.7488], ["O", "2i", 0.0929, 0.5943, 0.7552], ["O", "2i", 0.1301, 0.7748, 0.929], ["O", "2i", 0.1796, 0.9254, 0.5859], ["O", "2i", 0.2498, 0.5612, 0.3963], ["O", "2i", 0.2526, 0.9228, 0.169], ["O", "2i", 0.276, 0.1942, 0.7491], ["O", "2i", 0.4789, 0.2711, 0.2865]], "relaxed_in": "r²SCAN+U (U = 2.3 eV on Co)", "starting_structure": "a calculated one from the Materials Cloud three-dimensional crystals database, as copied in the data set Massive Atomic Diversity"}, "values": {"conductivity_W_per_m_K": null}, "ground_state": {"method": "r²SCAN+U", "program": "dft", "energy_above_hull_meV_per_atom": 0, "magnetic_order": "ferromagnetic", "kind_of_order_is_decided_in_this_method": false}, "notes_on_the_results": {"notes": ["The conductivity isn't settled, since the calculation gives its phonons a mean width of 9.8% of their frequencies, which is too wide for the method, whose limit is 8%. That width may be the method's error, since the crystal has stiff bonds, with phonons up to 1217 cm⁻¹, and where such bonds swing, as in a molecular ion, this method can overstate four-phonon scattering. Without four-phonon scattering, whose calculated rates are unsure once they are so high, the mean width would be 3.9%. The fitted force constants give no imaginary phonon.", "The solution itself came to 0.99 W/(m K), as a mean over directions. That and the figures below may be far off, and count as no values. In our tests, crystals that were too anharmonic mostly came out at 0.4 to 0.9 times their measured conductivities, but CuI at 4 times. The force constants were fitted to the forces in 142 randomly displaced supercells, with Born charges found by perturbation theory with PBEsol+U, on the crystal as relaxed in that, with a U of 3.32 eV on Co.", "By direction, the solution came to 1.18 W/(m K) along a, 0.87 along b and 0.90 along c, and its principal values are 0.85, 0.93 and 1.20. The lowest lies 15° from b.", "The heat capacity is 2.70 MJ/(m³ K). In displacements as large as classical thermal motion's, the cubic forces are 19% of the harmonic ones. The strongest bonds set that figure, which says little of a loosely held atom. Over all the modes, most of which carry little heat, the phonons' widths are on average 9.8% of their frequencies, and would be 3.9% without four-phonon scattering. Four-phonon collisions make 45% of the scattering of those that carry the heat.", "Half of the heat is carried by phonons below 48 cm⁻¹, and nine tenths below 426, in a spectrum that reaches 1217 and whose widest gap runs from 785 to 995. Half is carried by free paths of over 3.2 nm, in modes that hold 0.88% of the heat capacity. Half is carried by phonons that are faster than 2.3 km/s, and half by those that live longer than 1.3 ps. These medians follow whichever modes still carry the heat, so more scattering can raise them.", "By frequency, in steps of 100 cm⁻¹ from zero, the shares of the heat are 68, 10, 9, 3, 3, 1 and 2%, with 5% above 700. By branch, counted from the lowest at each wavevector, the first 6 carry 28, 26, 10, 2, 1 and 1%, and the other 57 together 32%.", "These are the 8 modes with the largest shares of the heat on this mesh of 315 wavevectors, each with its number of equivalent wavevectors, its frequency, speed and lifetime, and their joint share: branch 2 at q = (1/9, 0, 0), ×2, 21 cm⁻¹, 3.0 km/s, 7.9 ps, 2.4%; branch 1 at q = (0, 0, 1/5), ×2, 25 cm⁻¹, 2.8 km/s, 7.3 ps, 2.3%; branch 1 at q = (0, 1/7, 1/5), ×2, 19 cm⁻¹, 2.3 km/s, 9.3 ps, 1.9%; branch 2 at q = (0, 0, 1/5), ×2, 29 cm⁻¹, 3.4 km/s, 4.1 ps, 1.8%; branch 1 at q = (1/9, 1/7, 1/5), ×2, 24 cm⁻¹, 3.0 km/s, 5.2 ps, 1.8%; branch 1 at q = (1/9, 0, 1/5), ×2, 22 cm⁻¹, 2.5 km/s, 7.2 ps, 1.7%; branch 3 at q = (0, 0, 1/5), ×2, 39 cm⁻¹, 4.0 km/s, 2.6 ps, 1.6%; branch 3 at q = (0, 1/7, 0), ×2, 32 cm⁻¹, 4.6 km/s, 2.4 ps, 1.6%. The modes nearest Γ also stand for the longer waves that the mesh misses, so their shares, and those of the lowest frequencies, depend on the mesh. The four-phonon rates are sampled at random, so the lifetime and share of a mode that is scattered mostly that way can be far off.", "It would be 63% higher without four-phonon scattering, the same with one isotope of each element, and the same by relaxation times, which treat every collision as resisting the flow. Tunnelling between modes gives 54% of it, or 0.54 W/(m K), which is left out of the shares of the heat above. Our own correction for the longest sound waves, which phono3py's mesh samples poorly, gives 6% of the conductivity. In grains of 100 nm, whose walls scatter every phonon, it is 0.96 W/(m K), or 97% as much. Of the heat in those grains, tunnelling aside, half is carried below 52 cm⁻¹ and nine tenths below 458, and the lowest three branches carry 62%. With the bulk crystal's tunnelling, the conductivity within such a grain is 1.14 W/(m K) along a, 0.84 along b and 0.87 along c. Tunnelling isn't calculated again for the mean values without four-phonon scattering, with one isotope of each element and in grains, but is held at 0.54 W/(m K).", "By the fitted force constants, the lowest optical mode at Γ is 67 cm⁻¹, with 65% of its kinetic energy on O (32% on O1 and 27% on O7) and 17% on Y; and the lowest mode of the waves that double the cell, at q = (0, 1/2, 0), is 25 cm⁻¹, moving the atoms mostly along a, with 39% of its kinetic energy on O (13% on O1 and 12% on O7), 22% on Te, 20% on Y and 13% on S. Under 40 cm⁻¹ the fit can be off by tens of cm⁻¹, and can hide a weak instability.", "At 600 K its phonons are strongly damped. Heat then also shifts their frequencies, which is left out, and can change the value by a third or more. The widths and the four-phonon share may be too high, and the conductivity too low, since the crystal has stiff bonds, with phonons up to 1217 cm⁻¹, and where such bonds swing, as in a molecular ion, this method can overstate four-phonon scattering.", "A separate calculation of its harmonic spectrum, by frozen waves, found no imaginary mode at its own wavevectors.", "The remaining notes are on the crystal's structure and ground state.", "The magnetic order is undecided, since the lowest states are too close to rank with confidence."]}, "run_times": {"this_property": ["Drawing of randomly displaced supercells: 3 s on 4 vCPUs (Intel Xeon).", "r²SCAN+U single point, 145 runs (spin-polarised): from 18 s (63 atoms, 3 k-points) to 4.4 min (105 atoms, 4 k-points) on 16 vCPUs, summing to 2.7 h.", "r²SCAN+U single point, with its SCF unconverged (84 atoms, 2×2×2 k-mesh, spin-polarised): 12 min on 16 vCPUs (AMD EPYC).", "r²SCAN+U single point (84 atoms, 2×2×2 k-mesh, spin-polarised): 26 min on 32 vCPUs (AMD EPYC).", "PBEsol+U single point, 3 runs (21 atoms, spin-polarised): from 11 s (45 k-points) to 42 s (168 k-points) on 16 vCPUs (AMD EPYC), summing to 68 s.", "PBEsol+U single point, 2 runs (21 atoms, 24 k-points, spin-polarised, light settings): 10 to 13 s each on 4 vCPUs (AMD EPYC).", "PBEsol+U search for the lowest filling of the orbitals, 2 runs (21 atoms, 12 k-points, spin-polarised, light settings): 14 to 78 s each on 4 vCPUs (AMD EPYC).", "PBEsol+U relaxation (21 atoms, 45 k-points, spin-polarised, 9 steps): 33 s on 16 vCPUs (AMD EPYC).", "PBEsol+U single point with band energies, 3 runs (21 atoms, 168 k-points, spin-polarised): from 21 s (bands at 15 k-points) to 43 s (bands at 153 k-points) on 16 vCPUs (AMD EPYC), summing to 91 s.", "PBEsol+U DFPT permittivity and Born charges with their ground state (21 atoms, 45 k-points, spin-polarised): 2.9 min on 16 vCPUs (AMD EPYC).", "phono3py and FourPhonon, phonon Boltzmann transport with three-phonon scattering and randomly sampled four-phonon processes, after a fit of force constants to given forces (21 atoms, 315 three-phonon q-points): 19 min on 16 vCPUs (AMD EPYC).", "Together these used 67 vCPU-hours."]}}